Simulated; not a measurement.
{"formula": "Ag2FeGaO4", "space_group": "P-3m1", "property": "band gap and magnetic moments under pressure", "method": {"name": "r²SCAN+U (U = 2.5 eV on Fe), from cells of slightly less and more volume with the shape and atoms relaxed, at 0 K", "program": "dft", "known_error": "In our tests of r²SCAN on nine mostly stiff crystals without moments, the gap's dE/d ln V was on average 1.0 eV from the measured one and its dE/dP 7 meV per GPa, though a soft crystal's error per GPa can be many times that, and those tests say nothing of a magnet's slopes."}, "notes": ["The remaining notes are on the crystal's structure and ground state.", "In our tests on oxides, the gap in r²SCAN with a U missed measured ones by 0.5 eV on average, and was about as often too wide as too narrow.", "r²SCAN+U can choose the wrong magnetic order, or give one to a crystal that really has none."], "values": {"gap_slope_with_pressure_meV_per_GPa": 11.4, "gap_slope_with_log_volume_eV": -1.7, "least_direct_gap_slope_with_log_volume_eV": -1.8, "log_moment_slope_with_log_volume": 0.06, "hydrostatic_bulk_modulus_GPa": 149}, "structure": {"cell": {"a": 3.012, "c": 12.442}, "sites": [["Ag", "2d", "1/3", "2/3", 0.2512], ["Fe", "1a", 0, 0, 0], ["Ga", "1b", 0, 0, 0.5], ["O", "2d", "1/3", "2/3", 0.0834], ["O", "2d", "1/3", "2/3", 0.4201]], "relaxed_in": "r²SCAN+U (U = 2.5 eV on Fe)", "starting_structure": "a calculated one from the Open Quantum Materials Database"}, "ground_state": {"method": "r²SCAN+U", "program": "dft", "energy_above_hull_meV_per_atom": 2, "band_gap_eV": 1.32, "magnetic_order": "antiferromagnetic"}, "notes_on_the_results": {"notes": ["With 2% less and more volume (steps of 0.02 in ln V), and the shape and atoms relaxed, in the same magnetic order, the pressure changes by +3.12 and −2.86 GPa, which is a bulk modulus of 149 GPa. Each 1% of volume changes a by 0.41% and c by 0.18%.", "The r²SCAN+U gap changes by +32 meV when squeezed and by −36 meV when stretched, so dE/d ln V is −1.70 eV and dE/dP is 11.4 meV per GPa.", "The least direct gap changes by +34 meV when squeezed and by −38 meV when stretched, so its dE/d ln V is −1.80 eV and its dE/dP is 12.1 meV per GPa.", "The integral of the spin density's size, which is 0.59 μB per atom, changes by −0.12% when squeezed and by +0.11% when stretched, so d ln m/d ln V is 0.06."]}, "run_times": {"this_property": ["r²SCAN+U relaxation in a fixed cell, 7 runs (32 atoms, 96 k-points, spin-polarised): from 40 s (3 steps) to 72 s (4 steps) on 16 vCPUs (AMD EPYC), summing to 6.0 min.", "r²SCAN+U single point with band energies, 3 runs (32 atoms, 96 k-points, bands at 43 k-points, spin-polarised): 39 to 52 s each on 16 vCPUs (AMD EPYC), summing to 2.2 min.", "Together these used 2.2 vCPU-hours."]}}